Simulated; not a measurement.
{"formula": "Zr2TiZn", "space_group": "P4/mmm", "property": "magnetic moments under pressure", "method": {"name": "r²SCAN, from cells of slightly less and more volume with the shape and atoms relaxed, at 0 K", "program": "dft", "known_error": "In our tests of r²SCAN on three strongly magnetic metals, the net moment's fall with pressure was within 12% of the measured one in two of them, but three times too small in YFe₂, and in 29 crystals whose d ln m/d ln V was 1 or more, another meta-GGA found no magnetic order in half, and typically differed by a factor of two in the rest."}, "notes": ["The remaining notes are on the crystal's structure and ground state.", "r²SCAN can give a metal moments that are too large, or that the real one lacks, and can choose the wrong order."], "structure": {"cell": {"a": 4.304, "c": 4.139}, "sites": [["Zr", "2e", 0, 0.5, 0.5], ["Ti", "1a", 0, 0, 0], ["Zn", "1c", 0.5, 0.5, 0]], "relaxed_in": "r²SCAN", "starting_structure": "a calculated one from the Alexandria database"}, "values": {"log_moment_slope_with_log_volume": 2.99, "hydrostatic_bulk_modulus_GPa": 96.0}, "ground_state": {"method": "r²SCAN", "program": "dft", "energy_above_hull_meV_per_atom": 52, "magnetic_order": "antiferromagnetic"}, "notes_on_the_results": {"notes": ["With 2% less and more volume (steps of 0.02 in ln V), and the shape and atoms relaxed, in the same magnetic order, the pressure changes by +1.99 and −1.85 GPa, which is a bulk modulus of 96.0 GPa. Each 1% of volume changes a by 0.37% and c by 0.26%.", "The integral of the spin density's size, which is 0.37 μB per atom, changes by −6.03% when squeezed and by +5.94% when stretched, so d ln m/d ln V is 2.99."]}, "run_times": {"this_property": ["r²SCAN relaxation in a fixed cell, 6 runs (8 atoms, 576 k-points, spin-polarised, 1 step): 16 to 38 s each on 16 vCPUs, summing to 2.3 min."]}}